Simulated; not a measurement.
{"material": "amorphous SiO₂/largely crystalline HfO₂ with an oxide layer of 75% Ca and 25% Li", "family": "dipole layers between amorphous silica and largely crystalline hafnia", "design": {"dopant": "Ca", "codopant": "Li", "share": 25}, "added_cations_1e14_per_cm2": {"Ca": 5.44, "Li": 1.81}, "method": "Learned potentials made this structure. NEP89 quenched the two films, and PET-MAD relaxed them, and then, with every mass set to 25 u, melted the middle of the stack at 5000 K, held it at 3200 K for 4.5 ps, cooled it to 1400 K in 9 ps and then to 100 K, and relaxed it. r²SCAN at 500 eV (PAW, Γ point, dipole correction) then relaxed it for up to 12 steps, towards 0.12 eV/Å. Atoms tagged 0 stayed where the potentials put them, and those tagged 2 moved as one body. The undoped stacks' and crystalline oxides' values were calculated beforehand in the DFT code, with the same PAW files. A threshold shift is the vacuum step of a blank, which is the same stack with a layer of HfO₂, less this stack's.", "check_against_measurements": "This method missed its check: for six elements, differences between mean shifts were 0.32 V off, where 0.25 was allowed and predicting no change gives 0.44. That supports a large change's direction, and not its size. The other quantities are unchecked. No measured shift was compared for Ca. No measured shift was compared for Li.", "limits": "There is no silicon channel, gate metal or fixed charge, and the layer was put at the interface by hand. The potentials have no explicit long-range electrostatics. PET-MAD's energies favour large dipoles more than r²SCAN's do, so it probably exaggerates differences between layers. The slab's free faces can set its gap. The melt's height is fixed by an assumed volume for each oxide, which the added thickness mostly repeats.", "note": "This is one small glass. Its step scatters from glass to glass by 0.6 to 1.2 V, depending on the layer, so only the mean of many is a prediction. A state's shares are as the DFT code divides it among the atoms, and another division would give other shares.", "zero_of_the_shifts": "The blank only adds HfO₂ to HfO₂, which should shift nothing, yet its vacuum step lies 0.26 ± 0.05 V from that of the stack with no layer, for an unknown cause. So the zero of these shifts is unsure by about that much, and those from the blank were mostly more negative than the measured ones.", "threshold_shift_of_all_cells_V": {"mean": -0.834, "standard_error": 0.082, "cells": 124, "mean_from_the_stack_with_no_layer": -0.563}, "r2SCAN": {"vacuum_step_hafnia_less_silica_eV": -0.825, "slab_gap_eV": 4.237, "highest_filled_state_shares": {"O": 0.95, "Si": 0.04, "Hf": 0.0, "Ca": 0.01, "Li": 0.0}, "lowest_empty_state_shares": {"O": 0.46, "Si": 0.0, "Hf": 0.49, "Ca": 0.05, "Li": 0.0}, "threshold_shift_V": -0.059, "largest_force_left_eV_per_angstrom": 0.783, "dopants": {"Ca": {"effective_coordination_number": 4.59, "oxygen_bond_angstrom": 2.36, "share_of_its_oxygens_on_Si": 0.32, "share_of_its_oxygens_on_Hf": 0.79}, "Li": {"effective_coordination_number": 3.96, "oxygen_bond_angstrom": 2.04, "share_of_its_oxygens_on_Si": 0.78, "share_of_its_oxygens_on_Hf": 0.22}}, "Si_O_Si_bridges": 42, "oxygens_on_one_Si": 12, "O_O_bonds": 0}, "structure_from_the_learned_potentials": {"cell_angstrom": [10.5, 10.5, 28.0], "elements": "O Si O O O O Si O O O Si O O Si O O Si Si Si O O Si O O O Si Si O Si O O O Si O O Si Si O O Si O Si O Si O O O O Si Si O O Si O O Si O O Si O O O O O O O Si O O O Si O O O Hf O O O O O Hf O O Hf O O Hf O O O Hf O O O Hf O O O Hf O Hf O O O O O O O O O O O Hf O O Hf Hf Hf O O Hf O O Hf Hf Hf Hf Hf Hf Hf O O O Hf Hf Hf O O O O O O Hf O O Ca Ca O O Li Ca O O O O Li Ca Ca Ca", "tags": "010010001011001101110100101100110100100110001000000100100001011101101111112212221112112212212112212111222112122222112122222121222111111121111212111111111111111", "positions_angstrom": [[7.891, 5.193, 6.211], [9.244, 1.336, 10.378], [6.822, 0.282, 7.941], [1.609, 0.13, 7.892], [1.878, 1.868, 10.059], [0.536, 1.276, 5.77], [8.693, 3.921, 6.875], [8.406, 7.182, 7.912], [2.987, 9.873, 11.785], [0.491, 7.145, 7.805], [8.652, 4.935, 9.879], [7.872, 1.885, 9.714], [2.058, 3.404, 5.261], [9.74, 7.282, 8.851], [9.794, 6.085, 9.923], [7.081, 8.842, 9.704], [4.563, 2.6, 8.15], [6.68, 1.551, 15.436], [2.118, 5.514, 11.542], [7.214, 5.663, 9.817], [5.439, 8.671, 7.644], [8.372, 9.011, 10.642], [3.94, 5.146, 5.123], [1.858, 6.798, 5.532], [2.213, 5.755, 9.86], [4.308, 0.776, 5.821], [5.909, 5.373, 10.662], [4.479, 3.574, 17.546], [6.03, 9.64, 8.795], [7.02, 7.79, 5.738], [5.277, 8.764, 11.85], [4.018, 1.925, 12.235], [7.302, 1.797, 8.207], [9.676, 8.59, 9.78], [4.41, 7.724, 5.377], [0.564, 7.515, 6.208], [6.417, 7.781, 12.446], [9.622, 7.086, 5.581], [4.414, 2.258, 5.072], [4.264, 3.15, 11.275], [8.722, 10.477, 11.134], [1.221, 1.483, 8.694], [6.127, 2.892, 8.248], [3.434, 6.524, 5.858], [5.749, 3.887, 11.335], [3.928, 3.719, 7.195], [5.436, 10.142, 5.464], [4.317, 1.161, 7.413], [8.194, 6.815, 6.332], [3.628, 3.622, 5.606], [8.135, 2.38, 6.923], [2.234, 6.823, 12.441], [0.884, 2.815, 6.19], [3.536, 6.479, 7.468], [10.134, 1.204, 9.02], [1.424, 10.497, 6.27], [8.848, 4.271, 8.436], [2.868, 0.084, 5.533], [5.616, 8.594, 6.028], [9.908, 4.406, 16.163], [0.703, 9.109, 5.951], [6.014, 6.267, 12.031], [3.288, 4.382, 11.744], [4.862, 10.192, 9.771], [10.112, 3.799, 6.102], [4.034, 2.926, 9.645], [3.46, 6.566, 9.11], [1.507, 2.741, 7.707], [4.741, 5.758, 9.655], [7.952, 8.183, 11.995], [4.025, 9.209, 10.807], [3.503, 8.025, 9.803], [6.461, 7.884, 14.041], [0.487, 8.772, 14.574], [10.141, 0.683, 21.398], [8.394, 10.067, 21.111], [6.457, 1.228, 17.062], [6.642, 9.745, 22.923], [8.392, 7.344, 20.919], [8.389, 2.094, 20.912], [9.862, 3.682, 12.729], [6.081, 5.208, 15.013], [10.107, 0.453, 19.257], [4.89, 8.598, 22.5], [9.712, 5.467, 19.167], [6.983, 0.184, 14.606], [1.39, 8.6, 22.504], [1.39, 4.821, 21.114], [3.33, 5.786, 19.244], [4.89, 10.068, 21.108], [8.39, 3.345, 22.498], [6.36, 3.57, 19.321], [8.391, 4.819, 21.112], [10.197, 7.888, 18.169], [8.395, 7.01, 18.222], [3.142, 2.052, 22.867], [3.145, 7.304, 22.876], [8.655, 4.004, 11.136], [6.641, 5.932, 21.402], [5.252, 2.027, 14.835], [8.318, 0.271, 18.215], [1.637, 7.256, 16.328], [4.888, 4.82, 21.112], [6.637, 7.304, 22.871], [6.64, 2.053, 22.865], [5.094, 6.902, 17.282], [3.454, 5.94, 14.832], [4.887, 7.345, 20.916], [3.82, 8.573, 14.658], [4.888, 2.094, 20.912], [10.137, 2.051, 22.87], [1.39, 10.069, 21.111], [3.14, 0.683, 21.396], [1.387, 7.347, 20.921], [1.119, 2.32, 17.192], [8.342, 3.876, 19.042], [8.392, 8.597, 22.502], [5.081, 5.261, 18.544], [3.139, 9.746, 22.924], [1.387, 2.096, 20.914], [4.889, 3.345, 22.497], [10.142, 9.744, 22.927], [10.138, 7.302, 22.88], [0.467, 8.892, 16.637], [10.14, 5.935, 21.405], [1.454, 1.058, 18.589], [1.389, 3.347, 22.5], [6.642, 0.682, 21.396], [3.139, 5.935, 21.404], [8.111, 5.134, 15.576], [7.571, 8.864, 18.244], [3.417, 1.043, 19.165], [6.55, 0.581, 19.354], [9.964, 2.493, 16.03], [5.056, 6.969, 15.308], [5.22, 2.007, 18.678], [6.64, 4.493, 22.925], [6.64, 6.362, 19.37], [7.598, 5.003, 17.566], [0.205, 2.473, 14.158], [8.414, 7.058, 16.141], [10.14, 4.492, 22.928], [2.168, 7.549, 14.37], [3.138, 4.493, 22.927], [8.566, 4.883, 13.648], [4.162, 3.824, 15.301], [5.505, 8.565, 19.064], [8.858, 2.339, 17.954], [9.378, 10.401, 16.503], [2.204, 3.724, 9.4], [4.831, 0.083, 13.562], [10.075, 1.963, 11.593], [1.796, 10.031, 17.448], [7.903, 2.669, 15.347], [0.791, 4.708, 11.938], [6.724, 4.68, 13.136], [1.751, 1.195, 12.117], [1.276, 6.183, 18.321], [8.47, 9.046, 14.636]]}, "structure_after_r2SCAN": {"cell_angstrom": [10.5, 10.5, 28.0], "elements": "O Si O O O O Si O O O Si O O Si O O Si Si Si O O Si O O O Si Si O Si O O O Si O O Si Si O O Si O Si O Si O O O O Si Si O O Si O O Si O O Si O O O O O O O Si O O O Si O O O Hf O O O O O Hf O O Hf O O Hf O O O Hf O O O Hf O O O Hf O Hf O O O O O O O O O O O Hf O O Hf Hf Hf O O Hf O O Hf Hf Hf Hf Hf Hf Hf O O O Hf Hf Hf O O O O O O Hf O O Ca Ca O O Li Ca O O O O Li Ca Ca Ca", "tags": "010010001011001101110100101100110100100110001000000100100001011101101111112212221112112212212112212111222112122222112122222121222111111121111212111111111111111", "positions_angstrom": [[7.891, 5.193, 6.211], [9.249, 1.612, 10.496], [6.822, 0.282, 7.941], [1.609, 0.13, 7.892], [1.927, 1.788, 10.063], [0.536, 1.276, 5.77], [8.693, 3.921, 6.875], [8.406, 7.182, 7.912], [3.175, 9.529, 11.975], [0.491, 7.145, 7.805], [8.886, 4.835, 9.916], [7.808, 1.877, 9.73], [2.058, 3.404, 5.261], [9.74, 7.282, 8.851], [9.915, 6.086, 9.924], [7.148, 8.858, 9.622], [4.563, 2.6, 8.15], [7.274, 1.915, 14.862], [2.253, 5.452, 11.535], [7.462, 5.536, 10.104], [5.439, 8.671, 7.644], [8.477, 9.126, 10.481], [3.94, 5.146, 5.123], [1.858, 6.798, 5.532], [2.41, 5.638, 9.858], [4.308, 0.776, 5.821], [6.026, 5.301, 10.706], [5.074, 4.092, 17.213], [6.03, 9.64, 8.795], [7.02, 7.79, 5.738], [5.597, 8.78, 11.78], [4.082, 1.819, 12.12], [7.302, 1.797, 8.207], [9.768, 8.675, 9.637], [4.41, 7.724, 5.377], [0.564, 7.515, 6.208], [6.738, 7.739, 12.29], [9.622, 7.086, 5.581], [4.414, 2.258, 5.072], [4.325, 3.114, 11.259], [8.721, 10.564, 11.07], [1.221, 1.483, 8.694], [6.127, 2.892, 8.248], [3.434, 6.524, 5.858], [5.835, 3.809, 11.336], [3.928, 3.719, 7.195], [5.436, 10.142, 5.464], [4.317, 1.161, 7.413], [8.194, 6.815, 6.332], [3.628, 3.622, 5.606], [8.135, 2.38, 6.923], [2.398, 6.839, 12.294], [0.884, 2.815, 6.19], [3.536, 6.479, 7.468], [10.134, 1.401, 9.112], [1.424, 10.497, 6.27], [8.848, 4.271, 8.436], [2.868, 0.084, 5.533], [5.616, 8.594, 6.028], [10.345, 4.631, 14.984], [0.703, 9.109, 5.951], [6.062, 6.291, 12.014], [3.464, 4.385, 11.85], [4.878, 10.171, 9.809], [10.112, 3.799, 6.102], [4.03, 2.967, 9.638], [3.632, 6.458, 9.101], [1.507, 2.741, 7.707], [4.986, 5.682, 9.546], [8.233, 8.122, 11.75], [4.218, 9.072, 10.85], [3.729, 7.891, 9.85], [7.03, 7.916, 13.853], [1.077, 9.364, 14.012], [10.973, 1.219, 20.89], [9.225, 10.602, 20.603], [6.964, 1.853, 16.493], [7.473, 10.28, 22.415], [9.224, 7.879, 20.411], [9.22, 2.629, 20.404], [10.062, 3.625, 12.849], [6.603, 5.533, 15.049], [10.965, 1.007, 18.783], [5.722, 9.133, 21.992], [10.571, 6.084, 18.673], [7.264, 0.373, 14.286], [2.222, 9.135, 21.996], [2.221, 5.356, 20.606], [4.066, 6.307, 18.82], [5.722, 10.604, 20.601], [9.222, 3.88, 21.99], [7.17, 4.108, 18.732], [9.223, 5.354, 20.604], [10.906, 8.636, 17.724], [9.219, 7.549, 17.689], [3.973, 2.588, 22.359], [3.977, 7.839, 22.368], [9.183, 3.597, 10.869], [7.472, 6.468, 20.895], [6.038, 2.714, 14.144], [9.171, 0.728, 17.892], [2.196, 7.862, 15.838], [5.72, 5.355, 20.604], [7.469, 7.84, 22.363], [7.471, 2.588, 22.358], [5.709, 7.492, 17.045], [3.948, 6.319, 14.533], [5.718, 7.88, 20.408], [4.434, 8.941, 14.419], [5.72, 2.629, 20.404], [10.969, 2.587, 22.362], [2.222, 10.604, 20.603], [3.972, 1.219, 20.889], [2.219, 7.882, 20.413], [1.794, 2.983, 16.845], [9.125, 4.458, 18.536], [9.224, 9.132, 21.994], [5.805, 5.749, 18.147], [3.971, 10.281, 22.416], [2.219, 2.632, 20.406], [5.721, 3.88, 21.99], [10.974, 10.279, 22.419], [10.97, 7.837, 22.372], [1.092, 9.518, 16.062], [10.972, 6.47, 20.898], [2.29, 1.62, 18.098], [2.22, 3.882, 21.992], [7.474, 1.217, 20.888], [3.971, 6.47, 20.896], [8.682, 5.818, 14.935], [8.302, 9.372, 17.753], [4.239, 1.476, 18.665], [7.377, 1.127, 18.832], [10.653, 2.752, 15.642], [5.504, 7.318, 15.098], [5.988, 2.527, 18.148], [7.471, 5.028, 22.417], [7.532, 6.744, 18.836], [8.679, 5.536, 16.949], [0.988, 2.448, 13.933], [9.276, 7.68, 15.584], [10.971, 5.027, 22.42], [2.729, 8.041, 13.864], [3.97, 5.028, 22.419], [8.593, 5.076, 13.073], [4.516, 4.175, 15.0], [6.249, 9.182, 18.558], [9.498, 2.832, 17.5], [10.061, 11.068, 16.052], [2.174, 3.676, 9.425], [5.224, 0.322, 13.299], [10.116, 1.758, 11.902], [2.464, 10.684, 16.801], [8.726, 2.636, 14.554], [0.924, 4.664, 11.883], [6.847, 4.357, 13.212], [1.809, 0.988, 12.18], [2.101, 7.045, 17.998], [8.957, 9.5, 14.016]]}, "run_times": ["melt and quench of 2 cells with the learned potential PET-MAD, 64 runs (159 atoms): 1,928 to 5,851 s each on 4 vCPUs (AMD EPYC, Intel Xeon).", "r²SCAN relaxation, 124 runs (159 atoms): 124 to 1,254 s each on 16 vCPUs (AMD EPYC, Intel Xeon).", "HSE06 single point, 4 runs (159 atoms): 362 to 1,818 s each on 16 vCPUs (AMD EPYC, Intel Xeon)."]}